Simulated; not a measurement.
{"material": "In(101) on MoSi-ended Mo₅Si₃(110) (W₅Si₃ structure)", "family": "metal films on silicides and a germanide", "design": {"metal": "In(101)", "substrate": "Mo5Si3(110):MoSi"}, "interface": "In(101) on MoSi-ended Mo₅Si₃(110) (W₅Si₃ structure)", "metal_structure": "body-centred tetragonal", "model": "A clean film on a clean face, at 0 K. It is strained to a common cell with at least six of its atoms to a layer, and never to a smaller one or a multiple of that, even where the two lattices match, so it usually meets the face at many different sites. The work of adhesion is the work to part them, or twice the metal's surface energy if that is less. The contact angle follows from it by the Young–Dupré equation.", "method": "r²SCAN+rVV10 with PAW at 450 eV, in the DFT code. The learned potential PET-MAD searched for the face's reconstruction and the film's placing, and DFT relaxed the lowest that it found, with the ceramic's lower half held and the film's outer layers rigid. There is no dipole correction. Each material's crystal and surface energy, and an insulator's band edges, were calculated once beforehand, and aren't among this design's timed runs.", "check_against_measurements": {"summary": "No measurement of wetting was found for these crystals, so the values are unchecked. On insulating oxides and halides, the same method's changes were 0.73 J/m² off, against 0.84 for predicting none.", "properties": {}}, "known_limit": "The work to part is the strained film's, while the metal's surface energy is the unstrained one. The contact angle, the cap on the work of adhesion and any interface energy therefore mix the two, and may be biased where the strain changes the film's area by over 5%, as it does in this cell. The size of that bias wasn't calculated.", "warnings": ["This face's ending names its highest atoms, or an ionic crystal's highest cation, which needn't make up its whole outer plane."], "caution": "Some of these results are doubtful; see the notes after them.", "work_of_adhesion_J_per_m2": 1.03, "work_to_part_J_per_m2": 2.46, "work_to_part_before_sides_relax_J_per_m2": 2.76, "work_to_part_by_PET_MAD_J_per_m2": 2.0, "given_back_as_sides_relax_J_per_m2": {"film": 0.18, "ceramic": 0.13}, "contact_angle_degrees": 0, "metal_surface_energy_J_per_m2": 0.52, "ceramic_surface_energy_mean_of_both_faces_J_per_m2": 2.82, "first_layer_above_highest_ceramic_atom_angstrom": 2.14, "first_layer_to_nearest_ceramic_atom": {"In–Mo": {"least_angstrom": 2.78, "mean_angstrom": 2.95, "film_atoms": 15, "film_atoms_near_the_least": 13, "near_means_within_angstrom": 0.35}, "In–Si": {"least_angstrom": 2.8, "mean_angstrom": 3.32, "film_atoms": 15, "film_atoms_near_the_least": 6, "near_means_within_angstrom": 0.35}}, "in_the_top_angstrom_of_a_cell_of_the_bare_face": "1 Si and 2 Mo", "area_angstrom2": 133.0, "film_principal_strains": [-0.0119, -0.0556], "angle_as_laid_between_film_shortest_in_plane_bond_and_face_shortest_repeat_degrees": 59.1, "k_mesh": [3, 2, 1], "crystals": ["Mo₅Si₃ is indexed in I4/mcm, with a = 9.626 Å, c = 4.884 Å, as DFT relaxed it. It started from the Crystallography Open Database's entry 1537674, which PET-MAD relaxed first."], "structure_relaxed_by_PET_MAD": {"cell_angstrom": [[3.298, -9.194, 0.0], [14.463, 0.0, 0.0], [0.0, 0.0, 34.451]], "elements": ["Mo", "Mo", "Mo", "Mo", "Mo", "Mo", "Mo", "Mo", "Si", "Si", "Si", "Si", "Mo", "Mo", "Mo", "Mo", "Mo", "Mo", "Mo", "Mo", "Mo", "Mo", "Mo", "Mo", "Mo", "Mo", "Mo", "Mo", "Si", "Si", "Si", "Si", "Si", "Si", "Si", "Si", "Mo", "Mo", "Mo", "Mo", "Mo", "Mo", "Mo", "Mo", "Si", "Si", "Si", "Si", "Mo", "Mo", "Mo", "Mo", "Mo", "Mo", "Mo", "Mo", "Si", "Si", "Si", "Si", "Si", "Si", "Si", "Si", "Mo", "Mo", "Mo", "Mo", "Mo", "Mo", "Mo", "Mo", "Si", "Si", "Si", "Si", "Mo", "Mo", "Mo", "Mo", "Mo", "Mo", "Mo", "Mo", "Mo", "Mo", "Mo", "Mo", "Mo", "Mo", "Mo", "Mo", "Si", "Si", "Si", "Si", "Si", "Si", "Si", "Si", "Mo", "Mo", "Mo", "Mo", "Mo", "Mo", "Mo", "Mo", "Si", "Si", "Si", "Si", "Mo", "Mo", "Mo", "Mo", "Mo", "Mo", "Mo", "Mo", "Si", "Si", "Si", "Si", "Si", "Si", "Si", "Si", "In", "In", "In", "In", "In", "In", "In", "In", "In", "In", "In", "In", "In", "In", "In", "In", "In", "In", "In", "In", "In", "In", "In", "In", "In", "In", "In", "In", "In", "In", "In", "In", "In", "In", "In", "In", "In", "In", "In", "In", "In", "In", "In", "In", "In", "In", "In", "In", "In", "In", "In", "In", "In", "In", "In", "In", "In", "In", "In", "In"], "positions_angstrom": [[13.301, -3.01, 17.97], [6.074, -3.027, 18.014], [14.992, -7.631, 17.999], [7.687, -7.629, 17.949], [10.871, -3.923, 18.059], [3.637, -3.968, 17.984], [12.53, -8.516, 17.992], [5.274, -8.485, 18.027], [11.247, -1.162, 18.014], [4.071, -1.167, 17.97], [12.929, -5.76, 18.005], [5.687, -5.756, 17.981], [9.019, -1.895, 16.995], [1.773, -1.982, 17.116], [10.656, -6.566, 17.117], [3.455, -6.541, 16.931], [13.481, -0.309, 17.035], [6.278, -0.388, 17.008], [15.164, -4.986, 17.036], [7.907, -4.884, 17.062], [11.675, -2.288, 15.679], [4.425, -2.306, 15.66], [13.308, -6.891, 15.67], [6.102, -6.888, 15.651], [10.854, -0.01, 15.661], [3.615, -0.018, 15.654], [12.498, -4.607, 15.671], [5.273, -4.609, 15.649], [14.261, -2.677, 15.69], [7.005, -2.669, 15.684], [15.876, -7.266, 15.666], [8.68, -7.263, 15.687], [9.936, -4.224, 15.722], [2.678, -4.207, 15.678], [11.562, -8.79, 15.685], [4.358, -8.843, 15.7], [13.521, -0.339, 14.339], [6.281, -0.346, 14.33], [15.159, -4.943, 14.335], [7.944, -4.925, 14.347], [9.004, -1.955, 14.326], [1.769, -1.962, 14.354], [10.654, -6.551, 14.353], [3.421, -6.559, 14.298], [11.265, -1.155, 13.368], [4.025, -1.16, 13.364], [12.905, -5.752, 13.37], [5.688, -5.748, 13.359], [10.809, -3.906, 13.286], [3.574, -3.91, 13.27], [12.456, -8.504, 13.274], [5.224, -8.508, 13.274], [13.359, -2.992, 13.285], [6.134, -2.989, 13.27], [15.01, -7.588, 13.267], [7.782, -7.589, 13.281], [0.411, -1.151, 12.269], [7.642, -1.147, 12.26], [2.055, -5.744, 12.255], [9.292, -5.744, 12.273], [1.234, -3.444, 12.268], [8.47, -3.446, 12.264], [2.884, -8.047, 12.256], [10.117, -8.038, 12.268], [12.536, -0.691, 11.251], [5.305, -0.691, 11.251], [14.185, -5.288, 11.251], [6.954, -5.288, 11.251], [9.983, -1.607, 11.251], [2.751, -1.607, 11.251], [11.632, -6.204, 11.251], [4.4, -6.204, 11.251], [12.084, -3.448, 11.127], [4.852, -3.448, 11.127], [13.733, -8.044, 11.127], [6.502, -8.044, 11.127], [9.814, -4.262, 10.202], [2.582, -4.262, 10.202], [11.463, -8.859, 10.202], [4.232, -8.859, 10.202], [14.354, -2.633, 10.202], [7.122, -2.633, 10.202], [16.003, -7.23, 10.202], [8.772, -7.23, 10.202], [14.14, -9.18, 8.844], [6.909, -9.18, 8.844], [12.491, -4.583, 8.844], [5.26, -4.583, 8.844], [11.677, -2.312, 8.844], [4.446, -2.312, 8.844], [13.326, -6.909, 8.844], [6.095, -6.909, 8.844], [13.402, -0.381, 8.858], [6.171, -0.381, 8.858], [15.051, -4.978, 8.858], [7.82, -4.978, 8.858], [9.117, -1.918, 8.858], [1.886, -1.918, 8.858], [10.766, -6.515, 8.858], [3.535, -6.515, 8.858], [14.308, -2.65, 7.512], [7.077, -2.65, 7.512], [15.957, -7.247, 7.512], [8.726, -7.247, 7.512], [9.86, -4.245, 7.512], [2.629, -4.245, 7.512], [11.509, -8.842, 7.512], [4.278, -8.842, 7.512], [12.085, -3.448, 6.442], [4.853, -3.448, 6.442], [13.734, -8.044, 6.442], [6.502, -8.044, 6.442], [9.996, -1.603, 6.526], [2.764, -1.603, 6.526], [11.645, -6.2, 6.526], [4.413, -6.2, 6.526], [12.524, -0.696, 6.526], [5.292, -0.696, 6.526], [14.173, -5.293, 6.526], [6.941, -5.293, 6.526], [1.237, -3.448, 5.5], [8.468, -3.448, 5.5], [2.886, -8.044, 5.5], [10.118, -8.044, 5.5], [0.412, -1.149, 5.5], [7.644, -1.149, 5.5], [2.061, -5.746, 5.5], [9.293, -5.746, 5.5], [17.576, -6.849, 19.647], [14.442, -6.147, 20.54], [11.547, -5.893, 20.622], [8.774, -5.691, 19.694], [4.856, -4.438, 20.582], [15.731, -3.744, 19.589], [12.116, -2.878, 20.605], [8.586, -2.863, 19.62], [6.074, -1.699, 20.765], [3.025, -1.4, 20.519], [14.65, -0.966, 19.601], [15.449, -8.975, 20.618], [12.508, -9.376, 20.815], [10.033, -8.339, 19.534], [6.228, -7.392, 20.583], [14.157, -6.224, 23.585], [10.714, -5.619, 23.56], [7.662, -5.078, 22.51], [4.591, -4.443, 23.563], [16.009, -3.83, 22.665], [12.969, -3.21, 23.5], [9.804, -2.624, 22.799], [6.85, -2.127, 23.638], [3.548, -1.368, 23.584], [14.931, -0.745, 22.755], [11.932, -0.102, 23.633], [8.766, 0.576, 23.631], [9.004, -8.263, 22.73], [5.833, -7.507, 23.572], [17.276, -6.877, 22.714], [15.555, -7.36, 26.251], [12.442, -6.747, 26.251], [9.33, -6.134, 26.251], [6.218, -5.522, 26.251], [17.568, -4.909, 26.251], [14.456, -4.296, 26.251], [11.343, -3.683, 26.251], [8.231, -3.07, 26.251], [5.118, -2.457, 26.251], [16.469, -1.844, 26.251], [13.356, -1.231, 26.251], [10.244, -0.618, 26.251], [7.131, -0.005, 26.251], [4.019, 0.608, 26.251], [18.667, -7.973, 26.251], [15.723, -5.402, 28.951], [12.611, -4.79, 28.951], [9.498, -4.177, 28.951], [6.386, -3.564, 28.951], [3.273, -2.951, 28.951], [14.624, -2.338, 28.951], [11.511, -1.725, 28.951], [8.399, -1.112, 28.951], [5.286, -0.499, 28.951], [2.174, 0.114, 28.951], [13.524, 0.727, 28.951], [13.71, -7.854, 28.951], [10.598, -7.241, 28.951], [7.485, -6.628, 28.951], [4.373, -6.015, 28.951]]}, "structure_relaxed_by_DFT": {"cell_angstrom": [[3.298, -9.194, 0.0], [14.463, 0.0, 0.0], [0.0, 0.0, 34.451]], "elements": ["Mo", "Mo", "Mo", "Mo", "Mo", "Mo", "Mo", "Mo", "Si", "Si", "Si", "Si", "Mo", "Mo", "Mo", "Mo", "Mo", "Mo", "Mo", "Mo", "Mo", "Mo", "Mo", "Mo", "Mo", "Mo", "Mo", "Mo", "Si", "Si", "Si", "Si", "Si", "Si", "Si", "Si", "Mo", "Mo", "Mo", "Mo", "Mo", "Mo", "Mo", "Mo", "Si", "Si", "Si", "Si", "Mo", "Mo", "Mo", "Mo", "Mo", "Mo", "Mo", "Mo", "Si", "Si", "Si", "Si", "Si", "Si", "Si", "Si", "Mo", "Mo", "Mo", "Mo", "Mo", "Mo", "Mo", "Mo", "Si", "Si", "Si", "Si", "Mo", "Mo", "Mo", "Mo", "Mo", "Mo", "Mo", "Mo", "Mo", "Mo", "Mo", "Mo", "Mo", "Mo", "Mo", "Mo", "Si", "Si", "Si", "Si", "Si", "Si", "Si", "Si", "Mo", "Mo", "Mo", "Mo", "Mo", "Mo", "Mo", "Mo", "Si", "Si", "Si", "Si", "Mo", "Mo", "Mo", "Mo", "Mo", "Mo", "Mo", "Mo", "Si", "Si", "Si", "Si", "Si", "Si", "Si", "Si", "In", "In", "In", "In", "In", "In", "In", "In", "In", "In", "In", "In", "In", "In", "In", "In", "In", "In", "In", "In", "In", "In", "In", "In", "In", "In", "In", "In", "In", "In", "In", "In", "In", "In", "In", "In", "In", "In", "In", "In", "In", "In", "In", "In", "In", "In", "In", "In", "In", "In", "In", "In", "In", "In", "In", "In", "In", "In", "In", "In"], "positions_angstrom": [[13.309, -3.021, 17.943], [6.01, -3.061, 17.956], [14.961, -7.639, 17.933], [7.664, -7.63, 17.918], [10.906, -3.893, 18.028], [3.654, -3.988, 17.915], [12.586, -8.497, 17.97], [5.281, -8.458, 18.01], [11.267, -1.166, 17.973], [4.056, -1.186, 17.95], [12.921, -5.753, 17.961], [5.7, -5.749, 17.945], [9.036, -1.913, 16.952], [1.756, -1.962, 17.083], [10.648, -6.551, 17.067], [3.472, -6.551, 16.89], [13.516, -0.322, 17.005], [6.275, -0.391, 16.988], [15.191, -4.972, 17.044], [7.927, -4.905, 17.011], [11.692, -2.288, 15.647], [4.428, -2.308, 15.627], [13.321, -6.892, 15.635], [6.108, -6.891, 15.624], [10.868, -0.013, 15.621], [3.626, -0.024, 15.638], [12.513, -4.611, 15.64], [5.274, -4.62, 15.597], [14.26, -2.692, 15.667], [6.995, -2.68, 15.664], [15.875, -7.269, 15.636], [8.672, -7.28, 15.667], [9.964, -4.222, 15.695], [2.684, -4.2, 15.636], [11.585, -8.792, 15.68], [4.387, -8.843, 15.671], [13.537, -0.336, 14.333], [6.3, -0.345, 14.328], [15.168, -4.943, 14.327], [7.959, -4.925, 14.336], [9.0, -1.954, 14.325], [1.762, -1.965, 14.336], [10.647, -6.555, 14.346], [3.421, -6.56, 14.288], [11.27, -1.154, 13.37], [4.027, -1.148, 13.372], [12.906, -5.746, 13.372], [5.694, -5.754, 13.357], [10.8, -3.909, 13.27], [3.569, -3.905, 13.247], [12.447, -8.504, 13.265], [5.221, -8.515, 13.256], [13.365, -2.988, 13.268], [6.143, -2.984, 13.255], [15.018, -7.585, 13.249], [7.788, -7.581, 13.269], [0.413, -1.154, 12.259], [7.646, -1.147, 12.251], [2.058, -5.744, 12.247], [9.296, -5.747, 12.262], [1.235, -3.447, 12.259], [8.472, -3.448, 12.257], [2.887, -8.051, 12.247], [10.118, -8.042, 12.261], [12.536, -0.691, 11.251], [5.305, -0.691, 11.251], [14.185, -5.288, 11.251], [6.954, -5.288, 11.251], [9.983, -1.607, 11.251], [2.751, -1.607, 11.251], [11.632, -6.204, 11.251], [4.4, -6.204, 11.251], [12.084, -3.448, 11.127], [4.852, -3.448, 11.127], [13.733, -8.044, 11.127], [6.502, -8.044, 11.127], [9.814, -4.262, 10.202], [2.582, -4.262, 10.202], [11.463, -8.859, 10.202], [4.232, -8.859, 10.202], [14.354, -2.633, 10.202], [7.122, -2.633, 10.202], [16.003, -7.23, 10.202], [8.772, -7.23, 10.202], [14.14, -9.18, 8.844], [6.909, -9.18, 8.844], [12.491, -4.583, 8.844], [5.26, -4.583, 8.844], [11.677, -2.312, 8.844], [4.446, -2.312, 8.844], [13.326, -6.909, 8.844], [6.095, -6.909, 8.844], [13.402, -0.381, 8.858], [6.171, -0.381, 8.858], [15.051, -4.978, 8.858], [7.82, -4.978, 8.858], [9.117, -1.918, 8.858], [1.886, -1.918, 8.858], [10.766, -6.515, 8.858], [3.535, -6.515, 8.858], [14.308, -2.65, 7.512], [7.077, -2.65, 7.512], [15.957, -7.247, 7.512], [8.726, -7.247, 7.512], [9.86, -4.245, 7.512], [2.629, -4.245, 7.512], [11.509, -8.842, 7.512], [4.278, -8.842, 7.512], [12.085, -3.448, 6.442], [4.853, -3.448, 6.442], [13.734, -8.044, 6.442], [6.502, -8.044, 6.442], [9.996, -1.603, 6.526], [2.764, -1.603, 6.526], [11.645, -6.2, 6.526], [4.413, -6.2, 6.526], [12.524, -0.696, 6.526], [5.292, -0.696, 6.526], [14.173, -5.293, 6.526], [6.941, -5.293, 6.526], [1.237, -3.448, 5.5], [8.468, -3.448, 5.5], [2.886, -8.044, 5.5], [10.118, -8.044, 5.5], [0.412, -1.149, 5.5], [7.644, -1.149, 5.5], [2.061, -5.746, 5.5], [9.293, -5.746, 5.5], [17.493, -6.876, 19.611], [14.462, -6.065, 20.416], [11.568, -5.867, 20.559], [8.822, -5.7, 19.65], [4.784, -4.43, 20.513], [15.825, -3.646, 19.59], [12.048, -2.844, 20.57], [8.549, -2.91, 19.551], [6.002, -1.665, 20.553], [2.964, -1.107, 20.525], [14.622, -0.965, 19.607], [15.354, -8.973, 20.552], [12.421, -9.5, 20.785], [10.069, -8.278, 19.472], [6.196, -7.194, 20.519], [14.141, -6.175, 23.455], [10.694, -5.628, 23.479], [7.684, -5.083, 22.478], [4.616, -4.491, 23.479], [16.054, -3.786, 22.632], [12.969, -3.188, 23.416], [9.79, -2.632, 22.838], [6.772, -2.105, 23.49], [3.578, -1.401, 23.518], [14.902, -0.741, 22.787], [11.888, -0.055, 23.556], [8.75, 0.61, 23.571], [9.031, -8.304, 22.599], [5.854, -7.555, 23.491], [17.275, -6.883, 22.671], [15.543, -7.369, 26.149], [12.43, -6.756, 26.149], [9.318, -6.143, 26.149], [6.206, -5.53, 26.149], [17.556, -4.918, 26.149], [14.444, -4.305, 26.149], [11.331, -3.692, 26.149], [8.219, -3.079, 26.149], [5.106, -2.466, 26.149], [16.457, -1.853, 26.149], [13.344, -1.24, 26.149], [10.232, -0.627, 26.149], [7.119, -0.014, 26.149], [4.007, 0.599, 26.149], [18.655, -7.982, 26.149], [15.711, -5.411, 28.849], [12.599, -4.798, 28.849], [9.486, -4.186, 28.849], [6.374, -3.573, 28.849], [3.261, -2.96, 28.849], [14.612, -2.347, 28.849], [11.499, -1.734, 28.849], [8.387, -1.121, 28.849], [5.274, -0.508, 28.849], [2.162, 0.105, 28.849], [13.512, 0.718, 28.849], [13.698, -7.863, 28.849], [10.586, -7.25, 28.849], [7.473, -6.637, 28.849], [4.361, -6.024, 28.849]]}, "work_of_adhesion_is_capped": "The calculated work to part is larger than the metal's own work of cohesion, so the work of adhesion is the latter. The work to part is the interface's, and a margin of under about 0.1 J/m² doesn't settle which would break first.", "notes_on_the_results": {"warnings": ["The first layer's atoms have moved sideways against one another by 0.8 Å in rms, so that layer has turned or rearranged under the rest of the film, and the results are for that structure. In PET-MAD this placing takes 2.00 J/m² to part, against a median of 1.99 for all 16.", "In every placing that PET-MAD tried, some atom left its layer, so this interface is not abrupt."]}, "run_times": ["search of a film's placings with PET-MAD (188 atoms): 230 s on 16 vCPUs (AMD EPYC).", "r²SCAN+rVV10 relaxation of a slab (188 atoms): 333 s on 60 vCPUs (Intel Xeon).", "r²SCAN+rVV10 relaxation of a slab, 5 runs (60 to 128 atoms): 71 to 928 s each on 16 vCPUs (AMD EPYC, Intel Xeon)."]}